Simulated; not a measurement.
{"formula": "TiMn6Al5", "space_group": "Immm", "property": "magnetic moments under pressure", "method": {"name": "r²SCAN, from cells of slightly less and more volume with the shape and atoms relaxed, at 0 K", "program": "dft", "known_error": "In our tests of r²SCAN on three strongly magnetic metals, the net moment's fall with pressure was within 12% of the measured one in two of them, but three times too small in YFe₂, and in 29 crystals whose d ln m/d ln V was 1 or more, another meta-GGA found no magnetic order in half, and typically differed by a factor of two in the rest."}, "notes": ["r²SCAN can give V, Cr or Mn moments that are too large, or that the real metal lacks, and may then make it far too soft. In one test, on ten metals in which a third or more of the atoms were of those elements and had at least 1 μB, three bulk moduli were 24 to 43% below the measured ones, and the rest within 18%.", "The remaining notes are on the crystal's structure and ground state.", "r²SCAN can give a metal moments that are too large, or that the real one lacks, and can choose the wrong order.", "r²SCAN's large moments on Mn made several metals' volumes over 5% too large in our tests."], "structure": {"cell": {"a": 4.315, "b": 6.124, "c": 12.936}, "sites": [["Ti", "2a", 0, 0, 0], ["Mn", "4h", 0, 0.2464, 0.5], ["Mn", "8l", 0, 0.2511, 0.1676], ["Al", "2d", 0.5, 0, 0.5], ["Al", "4i", 0, 0, 0.3328], ["Al", "4j", 0.5, 0, 0.1623]], "relaxed_in": "r²SCAN", "starting_structure": "a calculated one from the Alexandria database"}, "values": {"log_moment_slope_with_log_volume": 0.97, "hydrostatic_bulk_modulus_GPa": 92.0}, "ground_state": {"method": "r²SCAN", "program": "dft", "energy_above_hull_meV_per_atom": 17, "magnetic_order": "ferrimagnetic"}, "notes_on_the_results": {"notes": ["With 2% less and more volume (steps of 0.02 in ln V), and the shape and atoms relaxed, in the same magnetic order, the pressure changes by +1.85 and −1.83 GPa, which is a bulk modulus of 92.0 GPa. Each 1% of volume changes a by 0.26%, b by 0.49% and c by 0.25%.", "The integral of the spin density's size, which is 1.95 μB per atom, changes by −2.02% when squeezed and by +1.84% when stretched, so d ln m/d ln V is 0.97. The net moment changes by −0.376 and +0.294 μB per formula unit."]}, "run_times": {"this_property": ["r²SCAN relaxation in a fixed cell, 8 runs (12 atoms, 540 k-points, spin-polarised): from 18 s (1 step) to 44 s (4 steps) on 16 vCPUs (AMD EPYC), summing to 3.9 min."]}}